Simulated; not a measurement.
{"formula": "SrCo2As2", "space_group": "I4/mmm", "property": "pair of antisites", "of": {"defect": "Co and Sr on each other's sites", "ends_as": "another defect, in which an exchanged atom lies far from the site that it was given", "charge": 0}, "method": {"name": "r²SCAN supercell, relaxed in a fixed cell", "program": "dft", "known_error": "It wasn't checked against measurement; in our tests larger cells changed it by up to 0.52 eV, and may change it by more where the two atoms aren't neighbours or leave their sites."}, "notes": ["Two nearby atoms of unlike elements, from among As, Co and Sr, were exchanged in an antiferromagnetic supercell of 60 atoms that repeats every 11.3 Å, and all atoms were relaxed in the fixed cell.", "The remaining notes are on the crystal's structure and ground state.", "r²SCAN can give a metal moments that are too large, or that the real one lacks, and can choose the wrong order."], "caution": "Some of these results are doubtful; see the notes after them.", "structure": {"cell": {"a": 3.934, "c": 11.779}, "sites": [["Sr", "2a", 0, 0, 0], ["Co", "4d", 0, 0.5, 0.25], ["As", "4e", 0, 0, 0.3543]], "relaxed_in": "r²SCAN", "starting_structure": "a calculated one from the Materials Project"}, "values": {"energy_to_exchange_two_nearby_atoms_eV": 4.51}, "ground_state": {"method": "r²SCAN", "program": "dft", "energy_above_hull_meV_per_atom": 0, "magnetic_order": "antiferromagnetic"}, "notes_on_the_results": {"notes": ["Those differ slightly, which adds to the error of any difference between the runs, and can by itself fail a check.", "The cheapest pair that stays exchanged is Co–Sr (5.34 Å), whose exchange takes 4.51 eV.", "The exchanged Co ends 1.3 Å from the site that it was given, so the energy is that of what the swap turns into, and not of a plain pair of antisites. The distances that shorten by 0.4 Å or more, to under 3.6 Å, are 1 Co–Sr from 3.54 to 2.91 Å, 2 Co–Co from 3.54 to 2.52 Å, 1 As–Co from 3.30 to 2.44 Å, 1 Co–Sr from 3.93 to 3.23 Å, 2 Co–Co from 3.54 to 2.66 Å, 3 As–Co from 3.26 to 2.78 Å and 4 more, which may include new bonds. In all, 2 Co, 1 Sr and 1 As move by 0.8 to 1.8 Å.", "The exchanged atoms' moments: Co +1.9 μB, against +1.1 on its own site. Each is counted in a sphere whose size follows the atom's shortest bond, so part of a change can come from that. It has a net moment of 0.52 μB.", "A learned potential (PET-OMat) gave DFT its first guesses. It also pushed the atoms around this pair to look for other minima, and the lowest that it reached in that way was a second starting structure for DFT. Also relaxed: Co–Sr (5.25 Å), 0.24 eV higher; As–Co (4.52 Å), 0.40 eV higher; As–Co (4.62 Å) from a pushed guess, 0.44 eV higher; As–Sr (3.30 Å), 0.52 eV higher; As–Co (4.62 Å) from its first guess, 0.54 eV higher; As–Sr (3.23 Å), 1.22 eV higher. Part of that comparison is only on the relaxation's coarser k-points. The calculation didn't finish for a second starting structure for As–Co (4.52 Å) and a second starting structure for Co–Sr (5.34 Å), which might be lower. Co–Sr (3.54 Å), As–Co (2.32 Å) and As–Co (5.06 Å) don't count, since on relaxing one of the two atoms goes back to its own site, or to another site of its element, or a like atom takes the site that it left. But the exchange of Co–Sr (3.54 Å) then leaves another defect, with an atom of Co 2.2 Å from the nearest Co site. That takes only about 2.7 eV, on the relaxation's k-points and with no further check, so the crystal may disorder more easily than its swap suggests.", "The remaining notes are on the crystal's structure and ground state.", "In its magnetic order, a distortion strains the crystal by up to 1.5%, which is averaged out in the structure that is given."]}, "run_times": {"this_property": ["The learned potential PET-OMat, relaxations of a supercell with an antisite pair, 2 runs (60 atoms): 38 s (5 defect positions) and 40 s (4 defect positions) on 16 vCPUs (AMD EPYC).", "r²SCAN relaxation in a fixed cell, 9 runs (60 atoms, 16 k-points, spin-polarised): from 2.4 min (5 steps) to 45 min (35 steps) on 16 vCPUs, summing to 1.7 h.", "r²SCAN single point, 12 runs (spin-polarised): from 21 s (10 atoms, 750 k-points) to 22 min (60 atoms, 5×5×5 k-mesh) on 16 vCPUs, summing to 88 min.", "r²SCAN single point (10 atoms, 96 k-points, spin-polarised): 20 s on 4 vCPUs (Intel Xeon).", "r²SCAN relaxation in a fixed cell, with its SCF unconverged, 4 runs (60 atoms, 16 k-points, spin-polarised): 34 to 42 min each on 16 vCPUs (Intel Xeon), summing to 2.4 h.", "r²SCAN relaxation in a fixed cell, 2 runs (60 atoms, 16 k-points, spin-polarised): 4.0 h (8 steps) and 4.4 h (9 steps) on 32 vCPUs.", "r²SCAN relaxation in a fixed cell (60 atoms, 16 k-points, spin-polarised, 7 steps): 69 min on 16 vCPUs (AMD EPYC).", "r²SCAN relaxation in a fixed cell, unfinished, 2 runs (60 atoms, 16 k-points, spin-polarised): 5.0 h each on 32 vCPUs (AMD EPYC).", "Together these used 698 vCPU-hours.", "Its runs, timed or not, include those on the perfect crystal."]}}